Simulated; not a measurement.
{"formula": "La2MgTiO6", "space_group": "P2_1/c", "property": "relaxed structure and ground state", "method": {"name": "r²SCAN+D3", "program": "dft", "in_general": "The crystal is relaxed with density functional theory in a plane-wave PAW code, using r²SCAN+D3, with spin. That is r²SCAN, a meta-GGA functional, with the D3(BJ) correction for dispersion forces. DFT starts from a learned potential's guess (PET-MAD or PET-OMat) where that lies near the starting structure, and from the starting structure too where the guess goes far. A few collinear magnetic orders are tried wherever a moment survives, and the relaxation keeps the starting symmetry unless such an order lowers it. All this is at 0 K, for perfectly ordered crystals, without zero-point energy, spin–orbit coupling or a Hubbard U. D3 adds an attraction between pairs of atoms, whose strength goes by their elements and their numbers of neighbours. It is used with Becke–Johnson damping and without its three-body term. D4 has one, but its pair terms differ too, since they depend on charges and have other fitted numbers. In the binding between layers, chains or molecules, that difference outweighed the triples in about half of 38 crystals that we compared. For some elements the pairs' strength can change abruptly with the number of neighbours, which put steps of up to 75 meV per atom in the energies of their measured crystals as we scaled the cells. Such steps turned up with Cr, Mn, Fe, Co, Ni, Ge, Mo, Tc, Ru, Pd, In, Sn, W, Re, Tl and Pb, though seldom with some of them."}, "values": {"volume_Å3_per_atom": 12.07, "density_g_per_cm3": 6.13, "formation_energy_eV_per_atom": -3.616, "band_gap_eV": 3.7, "least_direct_gap_eV": 3.7, "magnetic_order": "none"}, "structure": {"cell": {"a": 5.542, "b": 5.561, "c": 9.591, "beta": 125.22}, "sites": [["La", "4e", 0.2559, 0.0307, 0.7495], ["Mg", "2a", 0, 0, 0], ["Ti", "2d", 0.5, 0, 0.5], ["O", "4e", 0.1801, 0.0159, 0.2566], ["O", "4e", 0.2634, 0.7098, 0.0399], ["O", "4e", 0.3322, 0.2215, 0.0414]], "relaxed_in": "r²SCAN+D3", "starting_structure": "a measured one from the Crystallography Open Database", "before_relaxation": {"space_group": "P2_1/c", "cell": {"a": 5.547, "b": 5.562, "c": 9.603, "beta": 125.24}, "sites": [["La", "4e", 0.2562, 0.0296, 0.7504], ["Mg", "2a", 0, 0, 0], ["Ti", "2d", 0.5, 0, 0.5], ["O", "4e", 0.1819, 0.0136, 0.2556], ["O", "4e", 0.2623, 0.7013, 0.0328], ["O", "4e", 0.3345, 0.2379, 0.0552]]}}, "measured": ["Measured at an unlisted temperature: a = 5.547 Å, b = 5.562 Å, c = 9.603 Å and β = 125.24° (Lee et al., Journal of Materials Science. Letters 19, 131, 2000; COD 1521493). The relaxed volume is 0.2% smaller. In the measured cell, the relaxed fractional coordinates put every atom within 0.16 Å of its measured place."], "notes_on_the_results": {"notes": ["Relaxed La₂MgTiO₆: space group P2_1/c, 20 atoms in the primitive cell, 12.07 Å³ per atom, 6.13 g/cm³", "Neighbours: La has 9 O at 2.40 to 3.08 Å [1 more O at 3.17 Å]. Mg has 6 O (2 at 2.05 and 4 at 2.06 Å) [MgO₆ octahedron]. Ti has 6 O (2 at 1.95 and 4 at 1.96 Å) [TiO₆ octahedron]. O1 has 1 Ti at 1.96 Å, 1 Mg at 2.06 Å and 3 La (1 at 2.40, 1 at 2.56 and 1 at 3.08 Å). O2 has 1 Ti at 1.95 Å, 1 Mg at 2.06 Å and 3 La (1 at 2.43, 1 at 2.66 and 1 at 2.79 Å). O3 has 1 Ti at 1.96 Å, 1 Mg at 2.05 Å and 3 La (1 at 2.43, 1 at 2.65 and 1 at 2.79 Å). The shortest La–Mg distance is 3.26 Å, La–Ti 3.27 Å, La–La 3.88 Å and Mg–Ti 3.92 Å.", "Formation energy: −3.616 eV per atom, from double hcp La (space group P6_3/mmc), hcp Mg (space group P6_3/mmc), ω-Ti (space group P6/mmm; r²SCAN+D3 puts this form 22 meV per atom lower than hcp Ti) and O₂ molecules.", "Magnetism: no moments survive from a start with parallel spins.", "Band gap (r²SCAN+D3): 3.70 eV, direct, at Γ."]}, "run_times": {"this_calculation": ["r²SCAN+D3 single point (20 atoms, 36 k-points, spin-polarised): 60 s on 4 vCPUs (Intel Xeon).", "r²SCAN+D3 single point (20 atoms, 150 k-points): 7 s on 16 vCPUs (AMD EPYC).", "r²SCAN+D3 relaxation (20 atoms, 36 k-points, 6 steps): 16 s on 16 vCPUs (AMD EPYC).", "r²SCAN+D3 single point with band energies (20 atoms, 36 k-points, bands at 91 k-points): 9 s on 16 vCPUs (AMD EPYC).", "r²SCAN+D3 single point with band energies (20 atoms, 36 k-points, bands at 5 k-points): 8 s on 4 vCPUs (AMD EPYC).", "s-dftd3, D3 dispersion energies at several volumes (20 atoms): 1 s on 4 vCPUs (AMD EPYC).", "Together these used 13 vCPU-minutes."]}}